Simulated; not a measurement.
{"formula": "Ba4BiTe2Br", "space_group": "I4/mmm", "property": "orbital make-up of the electronic states", "method": {"name": "r²SCAN+rVV10, with Löwdin's projections of the states", "program": "our DFT code", "known_error": "In our tests on 61 crystals, our DFT code and VASP agreed within 0.05 eV on a centre and 1 point on a share nine times in ten, but another choice of orbitals often changes a share by 10 to 60% of itself, and typically moves a centre by 0.1 eV, or by 0.3 for an early metal's d and 0.7 for a metal's p."}, "notes": ["Our DFT code projects the states on free atoms' orbitals, made orthogonal by Löwdin's method, and our own script averages over energy, so counts and shares are approximate.", "A shell's centre is the mean energy of the middle 80% of its filled states, over all its element's atoms, and its marks are the means around their 10% and 90% points. Its count includes its share of the bonds, so a formally empty shell has one too.", "Energies are from the valence-band top, and states are counted down to −17 eV. A shell may have gaps between its marks, so its centre is a mean and needn't be a level. Weight in a distant band can pull a mark far out, and the centre too.", "The shares of the highest filled and the lowest empty state are means over any states that are degenerate with them. Those within 0.3 eV can differ, since a flatter band nearby can outweigh that state.", "The rest of the states lies in shells that aren't named, such as most elements' outer s, or in no orbital, as between the atoms. Most metals' empty p shells aren't projected on, so their neighbours' counts and shares take in part of that weight.", "The empty d shell of Ba is projected on for the shares, and not for the counts.", "The d shell of Ba is wide enough to take in part of the neighbours' states, so its weight in the filled states can be too high.", "These states are calculated without spin–orbit coupling, which would split Ba 5p, Bi 6p, Br 4p and Te 5p, and could mix or swap the make-up of the band edges.", "The remaining notes are on the crystal's structure and ground state.", "The ground state's two gaps alone don't show whether spin–orbit coupling has inverted the bands.", "Without spin–orbit coupling, the gap in r²SCAN+rVV10 of a compound of Pb, Bi or Po can be far wider than the real one, as it is in PbTe and Bi₂Te₃.", "With spin–orbit coupling a gap in r²SCAN+rVV10 is usually too narrow, unless the bands are inverted, so it needn't be nearer the real one than the gap without."], "values": {"filled_shells": {"Ba 5p": {"electrons_per_atom": 6.0, "centre_eV": -13.76, "lower_mark_eV": -14.0, "upper_mark_eV": -13.5}, "Bi 6s": {"electrons_per_atom": 1.8, "centre_eV": -9.29, "lower_mark_eV": -10.0, "upper_mark_eV": -9.1}, "Bi 6p": {"electrons_per_atom": 5.0, "centre_eV": -0.74, "lower_mark_eV": -1.5, "upper_mark_eV": -0.4}, "Te 5s": {"electrons_per_atom": 1.9, "centre_eV": -10.52, "lower_mark_eV": -11.5, "upper_mark_eV": -10.3}, "Te 5p": {"electrons_per_atom": 5.4, "centre_eV": -2.24, "lower_mark_eV": -2.8, "upper_mark_eV": -1.7}, "Br 4p": {"electrons_per_atom": 5.8, "centre_eV": -4.76, "lower_mark_eV": -4.9, "upper_mark_eV": -4.6}}, "shares_within_0.3_eV_of_the_valence_band_top_percent": {"Bi 6p": 73, "Ba 5d": 20, "Te 5p": 2, "the rest": 5}, "shares_within_0.3_eV_of_the_conduction_band_bottom_percent": {"Ba 5d": 94, "Bi 6p": 2, "Te 5p": 1, "the rest": 3}, "shares_of_the_highest_filled_state_percent": {"Bi 6p": 84, "Ba 5d": 8, "Te 5p": 3, "the rest": 5}, "shares_of_the_lowest_empty_state_percent": {"Ba 5d": 98, "the rest": 2}}, "structure": {"cell": {"a": 6.984, "c": 14.032}, "sites": [["Ba", "4c", 0, 0.5, 0], ["Ba", "4e", 0, 0, 0.2445], ["Bi", "2a", 0, 0, 0], ["Te", "4d", 0, 0.5, 0.25], ["Br", "2b", 0, 0, 0.5]], "relaxed_in": "r²SCAN+rVV10", "starting_structure": "a calculated one from the Alexandria database"}, "ground_state": {"method": "r²SCAN+rVV10", "program": "our DFT code", "energy_above_hull_meV_per_atom": 20, "magnetic_order": "none"}, "notes_on_the_results": {"notes": ["The highest energy at which Ba 5p holds most of the states is −13.57 eV, and the next band begins 2.65 eV above that."]}, "run_times": {"this_property": ["Our DFT code, r²SCAN+rVV10 single point with density of states, 2 runs (8 atoms, 5×5×5 k-mesh, 9×9×9 k-mesh for the density of states): 11 to 26 s each on 16 vCPUs.", "Of these, the runs added for the analysis of the shells (methods run: r²SCAN+rVV10) used 6.9 vCPU-minutes.", "Of these, the runs added for the analysis of the band edges (methods run: r²SCAN+rVV10) used 2.9 vCPU-minutes.", "A calculation may also rest on runs that weren't added for it."]}}